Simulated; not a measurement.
{"material": "amorphous SiO₂/largely crystalline HfO₂ with an oxide layer of 50% Ga and 50% Ta", "family": "dipole layers between amorphous silica and largely crystalline hafnia", "design": {"dopant": "Ta", "codopant": "Ga", "share": 50}, "added_cations_1e14_per_cm2": {"Ga": 3.63, "Ta": 3.63}, "method": "Learned potentials made this structure. NEP89 quenched the two films, and PET-MAD relaxed them, and then, with every mass set to 25 u, melted the middle of the stack at 5000 K, held it at 3200 K for 4.5 ps, cooled it to 1400 K in 9 ps and then to 100 K, and relaxed it. r²SCAN at 500 eV (PAW, Γ point, dipole correction) then relaxed it for up to 12 steps, towards 0.12 eV/Å. Atoms tagged 0 stayed where the potentials put them, and those tagged 2 moved as one body. The undoped stacks' and crystalline oxides' values were calculated beforehand in the DFT code, with the same PAW files. A threshold shift is the vacuum step of a blank, which is the same stack with a layer of HfO₂, less this stack's.", "check_against_measurements": "This method missed its check: for six elements, differences between mean shifts were 0.32 V off, where 0.25 was allowed and predicting no change gives 0.44. That supports a large change's direction, and not its size. The other quantities are unchecked. No measured shift was compared for Ga.", "limits": "There is no silicon channel, gate metal or fixed charge, and the layer was put at the interface by hand. The potentials have no explicit long-range electrostatics. PET-MAD's energies favour large dipoles more than r²SCAN's do, so it probably exaggerates differences between layers. The slab's free faces can set its gap. The melt's height is fixed by an assumed volume for each oxide, which the added thickness mostly repeats.", "note": "This is one small glass. Its step scatters from glass to glass by 0.6 to 1.2 V, depending on the layer, so only the mean of many is a prediction. A state's shares are as the DFT code divides it among the atoms, and another division would give other shares.", "zero_of_the_shifts": "The blank only adds HfO₂ to HfO₂, which should shift nothing, yet its vacuum step lies 0.26 ± 0.05 V from that of the stack with no layer, for an unknown cause. So the zero of these shifts is unsure by about that much, and those from the blank were mostly more negative than the measured ones.", "threshold_shift_of_all_cells_V": {"mean": 0.022, "standard_error": 0.058, "cells": 127, "mean_from_the_stack_with_no_layer": 0.29}, "r2SCAN": {"vacuum_step_hafnia_less_silica_eV": -1.406, "slab_gap_eV": 4.122, "highest_filled_state_shares": {"O": 0.94, "Si": 0.0, "Hf": 0.04, "Ta": 0.0, "Ga": 0.01}, "lowest_empty_state_shares": {"O": 0.38, "Si": 0.0, "Hf": 0.08, "Ta": 0.54, "Ga": 0.0}, "threshold_shift_V": 0.438, "largest_force_left_eV_per_angstrom": 0.154, "dopants": {"Ga": {"effective_coordination_number": 3.99, "oxygen_bond_angstrom": 1.87, "share_of_its_oxygens_on_Si": 0.27, "share_of_its_oxygens_on_Hf": 0.6}, "Ta": {"effective_coordination_number": 4.63, "oxygen_bond_angstrom": 1.902, "share_of_its_oxygens_on_Si": 0.06, "share_of_its_oxygens_on_Hf": 0.59}}, "Si_O_Si_bridges": 46, "oxygens_on_one_Si": 5, "O_O_bonds": 0}, "structure_from_the_learned_potentials": {"cell_angstrom": [10.5, 10.5, 29.0], "elements": "O O O Si O O Si O O Si Si Si O O Si Si O Si O Si O Si Si Si O O Si O Si O O O Si Si O O Si O O Si O O Si O O O O O O O O O O Si O Si Si O O Si O O O O O O O O Si O O O O Hf Hf O O O O O O O O Hf Hf O O Hf O O O Hf O O O O Hf Hf O O O O Hf O Hf O O O Hf O Hf Hf O O O O O Hf Hf Hf O O O Hf Hf O O Hf O Hf O O O Hf O Hf O O O O Hf O Hf O O O O Ta Ta O Ga O O Ta Ga O Ga Ta O O Ga O O O O O O O", "tags": "011011110011110001000010000011011101011110111101000011001110011110001010212112212221211212111111112222111222212212111221122122111222221121122211111111111111111111111111", "positions_angstrom": [[9.99, 1.163, 5.237], [6.769, 0.98, 11.044], [5.523, 8.674, 14.251], [6.334, 0.602, 7.026], [10.177, 8.115, 9.174], [7.418, 5.255, 12.244], [8.311, 4.027, 11.675], [0.365, 9.168, 11.303], [8.33, 4.993, 7.729], [7.31, 4.896, 8.993], [10.374, 1.644, 9.086], [4.152, 8.841, 9.564], [8.294, 9.485, 10.414], [0.36, 2.769, 10.102], [10.016, 8.405, 7.617], [2.273, 7.023, 6.847], [2.165, 5.665, 5.948], [7.414, 6.667, 11.42], [5.89, 4.426, 8.313], [10.462, 2.546, 6.026], [2.137, 4.033, 8.018], [7.879, 7.685, 5.803], [3.43, 3.654, 11.542], [8.198, 4.75, 6.112], [9.816, 9.944, 7.116], [5.176, 10.099, 6.474], [4.969, 8.501, 6.696], [7.59, 0.715, 6.008], [7.004, 1.542, 12.576], [7.076, 6.282, 9.851], [8.616, 7.689, 7.241], [4.05, 2.171, 11.314], [0.626, 4.037, 11.022], [9.552, 8.495, 10.614], [2.608, 6.528, 8.372], [7.889, 3.855, 10.098], [9.007, 10.452, 5.791], [4.705, 10.106, 12.395], [3.559, 4.602, 10.216], [7.666, 0.349, 9.832], [2.395, 0.23, 11.385], [3.49, 7.952, 6.252], [4.995, 8.426, 12.485], [8.943, 7.254, 11.428], [8.853, 1.357, 9.472], [5.786, 2.435, 13.178], [8.546, 9.016, 5.04], [9.849, 4.476, 11.854], [6.987, 0.029, 8.391], [0.841, 7.789, 6.896], [8.214, 6.169, 5.269], [1.482, 3.083, 5.665], [4.532, 8.044, 10.896], [3.988, 0.531, 11.24], [6.249, 7.796, 5.958], [5.566, 3.624, 6.914], [2.398, 5.145, 9.173], [6.489, 7.68, 12.269], [0.789, 0.335, 9.277], [2.477, 4.132, 6.433], [10.492, 2.224, 7.608], [8.209, 2.626, 12.44], [4.502, 10.445, 9.802], [2.501, 8.906, 9.471], [4.078, 4.369, 12.902], [5.664, 2.043, 7.226], [4.088, 3.887, 6.286], [4.992, 8.235, 8.285], [1.511, 9.864, 10.35], [6.736, 4.058, 5.865], [1.079, 5.293, 10.098], [9.41, 3.754, 5.682], [3.636, 0.405, 21.947], [8.917, 0.24, 19.901], [2.223, 5.661, 22.432], [3.022, 3.587, 18.244], [4.858, 9.081, 19.71], [8.844, 2.163, 23.911], [8.846, 9.159, 23.912], [2.469, 5.638, 20.212], [1.108, 0.412, 22.146], [6.359, 3.913, 22.147], [0.786, 9.162, 23.958], [5.434, 5.765, 16.879], [10.14, 0.411, 23.538], [7.349, 7.538, 18.302], [6.994, 9.536, 16.214], [2.224, 9.161, 22.432], [0.001, 8.992, 17.235], [8.845, 5.663, 23.914], [5.278, 0.614, 18.145], [9.001, 4.078, 19.764], [7.941, 2.193, 20.22], [2.491, 0.28, 18.273], [4.778, 8.214, 17.068], [9.08, 8.304, 14.724], [3.575, 7.503, 19.763], [6.641, 2.16, 18.376], [8.887, 7.406, 21.954], [3.594, 9.159, 23.905], [8.888, 0.407, 21.955], [0.785, 2.162, 23.959], [3.811, 8.318, 15.335], [2.029, 7.695, 18.45], [1.54, 2.228, 18.561], [6.36, 0.414, 22.146], [3.634, 3.909, 21.948], [1.106, 3.911, 22.144], [4.887, 7.411, 23.533], [5.276, 4.091, 15.654], [7.476, 9.162, 22.439], [2.222, 2.162, 22.431], [7.779, 0.325, 18.334], [6.033, 2.162, 23.96], [3.886, 6.321, 15.512], [5.83, 4.041, 18.221], [9.841, 3.805, 15.018], [4.887, 0.41, 23.532], [10.14, 3.911, 23.538], [9.231, 2.357, 16.202], [2.547, 1.991, 20.336], [1.109, 7.411, 22.145], [6.36, 7.413, 22.148], [4.23, 4.073, 19.643], [4.887, 3.911, 23.532], [6.034, 5.661, 23.96], [0.132, 0.742, 19.013], [6.315, 9.246, 18.159], [4.645, 6.072, 18.892], [7.474, 2.163, 22.438], [3.592, 2.16, 23.902], [3.594, 5.663, 23.903], [0.787, 5.66, 23.958], [10.139, 7.411, 23.537], [2.368, 9.29, 20.356], [8.596, 7.352, 19.787], [3.636, 7.407, 21.947], [8.586, 3.242, 17.974], [1.837, 8.98, 15.12], [8.884, 3.91, 21.955], [7.475, 5.662, 22.44], [6.034, 9.164, 23.959], [3.986, 0.524, 19.783], [9.971, 5.983, 19.236], [1.865, 3.593, 11.962], [1.231, 5.289, 16.998], [9.903, 0.574, 15.412], [1.156, 9.387, 18.79], [1.138, 4.234, 15.48], [3.677, 7.583, 13.211], [3.279, 5.861, 13.735], [0.443, 3.68, 19.447], [7.22, 1.95, 16.275], [10.476, 9.318, 15.431], [6.506, 0.539, 15.288], [6.838, 6.485, 15.801], [7.228, 8.09, 15.063], [4.525, 2.865, 14.567], [2.665, 3.149, 14.943], [10.12, 8.913, 19.855], [1.185, 5.431, 18.83], [4.74, 1.146, 15.274], [5.155, 2.263, 19.974], [7.699, 5.581, 20.34], [7.359, 0.43, 13.672], [0.703, 2.581, 16.766], [1.557, 5.514, 14.166], [7.603, 9.18, 20.334]]}, "structure_after_r2SCAN": {"cell_angstrom": [10.5, 10.5, 29.0], "elements": "O O O Si O O Si O O Si Si Si O O Si Si O Si O Si O Si Si Si O O Si O Si O O O Si Si O O Si O O Si O O Si O O O O O O O O O O Si O Si Si O O Si O O O O O O O O Si O O O O Hf Hf O O O O O O O O Hf Hf O O Hf O O O Hf O O O O Hf Hf O O O O Hf O Hf O O O Hf O Hf Hf O O O O O Hf Hf Hf O O O Hf Hf O O Hf O Hf O O O Hf O Hf O O O O Hf O Hf O O O O Ta Ta O Ga O O Ta Ga O Ga Ta O O Ga O O O O O O O", "tags": "011011110011110001000010000011011101011110111101000011001110011110001010212112212221211212111111112222111222212212111221122122111222221121122211111111111111111111111111", "positions_angstrom": [[9.99, 1.163, 5.237], [6.83, 1.011, 10.889], [5.58, 8.844, 14.265], [6.334, 0.602, 7.026], [10.214, 8.138, 9.172], [7.52, 5.206, 12.252], [8.406, 3.988, 11.637], [0.371, 9.214, 11.314], [8.33, 4.993, 7.729], [7.31, 4.896, 8.993], [10.506, 1.592, 9.072], [4.246, 8.828, 9.616], [8.286, 9.419, 10.41], [0.481, 2.707, 10.106], [10.016, 8.405, 7.617], [2.273, 7.023, 6.847], [2.165, 5.665, 5.948], [7.504, 6.632, 11.458], [5.89, 4.426, 8.313], [10.462, 2.546, 6.026], [2.137, 4.033, 8.018], [7.879, 7.685, 5.803], [3.546, 3.679, 11.452], [8.198, 4.75, 6.112], [9.816, 9.944, 7.116], [5.176, 10.099, 6.474], [4.969, 8.501, 6.696], [7.59, 0.715, 6.008], [7.156, 1.476, 12.413], [7.078, 6.263, 9.902], [8.616, 7.689, 7.241], [4.118, 2.188, 11.205], [0.722, 4.0, 11.004], [9.589, 8.488, 10.616], [2.608, 6.528, 8.372], [7.938, 3.844, 10.068], [9.007, 10.452, 5.791], [4.81, 10.183, 12.342], [3.626, 4.633, 10.135], [7.753, 0.302, 9.774], [2.448, 0.249, 11.434], [3.49, 7.952, 6.252], [5.153, 8.529, 12.531], [9.031, 7.205, 11.399], [9.006, 1.233, 9.47], [5.949, 2.388, 12.966], [8.546, 9.016, 5.04], [9.938, 4.441, 11.816], [6.987, 0.029, 8.391], [0.841, 7.789, 6.896], [8.214, 6.169, 5.269], [1.482, 3.083, 5.665], [4.876, 8.106, 10.904], [4.034, 0.56, 11.203], [6.249, 7.796, 5.958], [5.566, 3.624, 6.914], [2.42, 5.147, 9.154], [6.696, 7.689, 12.457], [0.971, 0.301, 9.235], [2.477, 4.132, 6.433], [10.492, 2.224, 7.608], [8.376, 2.551, 12.353], [4.48, 10.456, 9.753], [2.591, 8.773, 9.693], [4.329, 4.394, 12.715], [5.664, 2.043, 7.226], [4.088, 3.887, 6.286], [4.992, 8.235, 8.285], [1.587, 9.85, 10.403], [6.736, 4.058, 5.865], [1.117, 5.274, 10.088], [9.41, 3.754, 5.682], [4.22, 0.362, 21.417], [9.534, 0.198, 19.387], [2.807, 5.618, 21.902], [3.445, 3.723, 17.795], [5.472, 9.063, 19.377], [9.428, 2.12, 23.382], [9.43, 9.116, 23.383], [2.982, 5.735, 19.659], [1.692, 0.369, 21.617], [6.943, 3.87, 21.617], [1.37, 9.12, 23.429], [5.938, 5.734, 16.572], [10.724, 0.368, 23.009], [8.003, 7.42, 17.806], [7.415, 9.408, 15.876], [2.808, 9.118, 21.902], [0.327, 8.97, 16.829], [9.429, 5.62, 23.384], [5.863, 0.47, 17.704], [9.525, 4.01, 19.273], [8.508, 2.118, 19.743], [3.082, 0.29, 17.728], [5.305, 7.9, 17.044], [9.382, 8.235, 14.293], [4.226, 7.522, 19.014], [7.164, 2.085, 17.932], [9.471, 7.363, 21.425], [4.178, 9.116, 23.375], [9.472, 0.364, 21.426], [1.369, 2.12, 23.43], [3.972, 8.206, 15.392], [2.817, 7.979, 17.483], [2.116, 2.171, 17.969], [6.944, 0.371, 21.617], [4.218, 3.866, 21.419], [1.69, 3.868, 21.614], [5.471, 7.368, 23.004], [5.634, 4.089, 15.368], [8.06, 9.12, 21.91], [2.806, 2.12, 21.902], [8.402, 0.287, 17.834], [6.617, 2.119, 23.43], [4.196, 6.236, 15.373], [6.327, 3.93, 17.81], [10.097, 3.79, 14.616], [5.471, 0.368, 23.002], [10.724, 3.868, 23.008], [9.563, 2.271, 15.72], [3.13, 1.991, 19.785], [1.693, 7.368, 21.616], [6.945, 7.37, 21.619], [4.759, 3.976, 19.229], [5.471, 3.868, 23.003], [6.618, 5.618, 23.431], [0.743, 0.691, 18.495], [6.987, 9.144, 17.859], [5.341, 5.915, 18.711], [8.058, 2.12, 21.909], [4.176, 2.117, 23.373], [4.178, 5.62, 23.374], [1.371, 5.618, 23.429], [10.724, 7.368, 23.008], [2.897, 9.162, 19.765], [9.264, 7.269, 19.278], [4.22, 7.364, 21.418], [9.023, 3.184, 17.498], [2.131, 8.928, 14.81], [9.469, 3.867, 21.426], [8.059, 5.619, 21.911], [6.618, 9.121, 23.43], [4.545, 0.456, 19.288], [10.595, 5.858, 18.864], [1.994, 3.599, 11.923], [1.51, 5.304, 16.596], [10.268, 0.52, 14.928], [1.696, 9.394, 18.213], [1.376, 4.262, 15.09], [3.89, 7.607, 13.174], [3.592, 5.862, 13.584], [0.945, 3.491, 18.982], [7.56, 1.848, 15.851], [10.768, 9.249, 15.002], [6.655, 0.377, 15.06], [7.156, 6.446, 15.304], [7.512, 8.053, 14.573], [4.79, 2.847, 14.39], [2.94, 3.194, 14.678], [10.742, 8.871, 19.379], [1.76, 5.153, 18.404], [4.97, 1.167, 15.164], [5.704, 2.16, 19.519], [8.274, 5.541, 19.825], [7.482, 0.282, 13.415], [1.024, 2.549, 16.328], [1.826, 5.58, 13.841], [8.206, 9.128, 19.781]]}, "run_times": ["melt and quench of 2 cells with the learned potential PET-MAD, 64 runs (168 atoms): 1,980 to 5,431 s each on 4 vCPUs (AMD EPYC, Intel Xeon).", "r²SCAN relaxation, 128 runs (168 atoms): 87 to 1,129 s each on 16 vCPUs (AMD EPYC, Intel Xeon).", "HSE06 single point, 4 runs (168 atoms): 411 to 964 s each on 16 vCPUs (AMD EPYC, Intel Xeon)."]}